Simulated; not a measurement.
{"step": "SiBr* + H* → HBr* + Si*", "face": "NbSi₂(10-12)", "about": "Part of a network of reactions for the thermal atomic layer deposition of NbSi2 on itself. The slab was cut from the crystal at rev-vdW-DF2's lattice (a = 4.810, c = 6.607 Å), and is 7.6 Å thick, with its lowest 52% of atoms held and Si outermost. In rev-vdW-DF2 it had the lowest surface energy, by only 1 to 3%, of 24 endings of 6 low-index faces that aren't polar, each in its smallest cell, at chemical potentials midway between those of the film's equilibria with its two neighbouring solids. In rev-vdW-DF2's tests of this slab with Cl, CO and an adatom, a finer k-mesh than the energies' moved an energy of adsorption by up to 0.006 eV (0.5%), a wider cell (where the site was the same) by 0.01 eV (1.0%), and more held layers by 0.03 eV (2.5%), where the percentages are of those energies' mean size.", "method": "Plane-wave PAW DFT in our DFT code. rev-vdW-DF2 made the structures and vibrations, from starts that learned potentials proposed, and r²SCAN+rVV10, optB88-vdW and RPBE are single points on those structures. optB88-vdW is close kin to rev-vdW-DF2, so their agreement shows little, and RPBE has no dispersion, so it binds large fragments too weakly. A star marks what is adsorbed. Each fragment is alone in its cell on a clean face, where a film that grows is crowded and rough. Energies are electronic, with no zero-point energy unless they say so. The slab is Nb27Si60, with its lowest 45 atoms held, in a cell of 1.53 nm² by 25 Å, with a dipole correction. Its k-mesh is 2×2 shifted for structures and 3×3 shifted for energies, which are extrapolated from a Gaussian smearing of 0.2 eV. Each energy had a search for lower electronic states. rev-vdW-DF2's also tested for a magnet, and the other methods have spin only where it found one. Wavenumbers are with the slab held still, so by the reduced mass the stretch of a bond to one of its atoms is too low, by up to about half where that atom is much the lighter. Reactants and products are each at their lowest found, and apart, from runs that aren't among those timed here. Atoms count as bonded within 1.22 times the sum of their covalent radii plus 0.1 Å, and hollows of different stacking aren't told apart.", "search": "The learned potential PET-MAD began 18 scans and 40 guesses with the bonds half made, and refined the lowest, which it also tried at 24 other places. Another learned potential climbed from 32 copies of the lowest tops. DFT tried 3 of the lowest paths, and a lower one may exist. Moves between sites and conformers are taken to be faster than the step. One calculator jumped between all these structures, which is the likely cause of any warning on its trajectory's energy.", "known_errors": ["Against 15 barriers of small molecules on Ru, Rh, Ir and NiAl, derived from measurements (three are those of functionals that match molecular beams, one of them RPBE), the mean absolute error was 0.41 eV (46% of the mean size) in rev-vdW-DF2, 0.50 (55%) in r²SCAN+rVV10, 0.35 (39%) in optB88-vdW and 0.16 (18%) in RPBE. On average rev-vdW-DF2 put the 7 from the gas 0.56 eV (77%) too low, the 5 splittings on the surface 0.29 eV (31%) too low and the 3 recombinations 0.28 eV (22%) too high. In rev-vdW-DF2, 29 differences between them of over 0.2 eV (0.87 on average) were 58% off, and 86% had the right sign. So rev-vdW-DF2 missed our pass mark (0.2 eV and 25%, with differences under 50% off and 85% right in sign). RPBE met it. Trends between faces are barely tested. No measured case had a halogen, a precursor or a large ligand, or was on Mo or a silicide.", "A random 162 steps were searched again on PET-MAD alone, about three times as hard and from another seed. In rev-vdW-DF2 its top was over 0.1 eV lower (about 14% of a typical barrier) in 24, and that much higher in 11. Only 10 of the lower ones were converged saddles that lead to the products, and those were at most 0.5 eV lower.", "As a test of the program alone, VASP made r²SCAN+rVV10 single points on the same structures for 1099 steps of smaller fragments without spin. Its barriers differed from our DFT code's by a mean 0.004 eV (0.6% of their mean size), and by at most 0.03."], "outcome": "The top is a saddle that was converged on DFT's forces, with a negative curvature along its mode. DFT relaxations from its two sides gave the structures before and after it. Those could stop at 0.05 eV/Å, so either may be a shelf and no true minimum.", "top_above_the_reactants_eV": {"rev-vdW-DF2": 1.86, "r²SCAN+rVV10": 2.01, "optB88-vdW": 1.88, "RPBE": 1.8, "range": "0.21 eV, 11% of their mean size (0.15 eV without RPBE)"}, "reaction_energy_eV": {"rev-vdW-DF2": 1.6, "r²SCAN+rVV10": 1.77, "optB88-vdW": 1.5, "RPBE": 1.43, "range": "0.34 eV, 22% of their mean size (0.27 eV without RPBE)", "signs": "agree"}, "rates": {"about": "By transition-state theory, at kT/h over the highest in free energy of the top and the two sides, with no tunnelling, diffusion or count of equivalent paths. Where two fragments meet, a constant is per site, and is to be multiplied by both coverages. The adsorbate's atoms vibrate harmonically on a rigid slab, with imaginary modes and those under 50 cm⁻¹ raised to that, which understates the entropy of what is loosely bound.", "°C": [200, 300, 400], "forward": {"rev-vdW-DF2_zero_point_change_to_the_top_eV": -0.04, "rev-vdW-DF2_prefactor_over_the_top_at_300_°C_per_s": "6.0e+12", "log10_rate_constant_per_s": {"rev-vdW-DF2": [-6.6, -3.2, -0.8], "r²SCAN+rVV10": [-8.3, -4.6, -1.9], "optB88-vdW": [-6.9, -3.4, -0.9], "RPBE": [-6.0, -2.7, -0.4], "range": [2.3, 1.9, 1.5], "range_without_RPBE": [1.7, 1.4, 1.1]}}, "backward": {"rev-vdW-DF2_zero_point_change_to_the_top_eV": -0.01, "rev-vdW-DF2_prefactor_over_the_top_at_300_°C_per_s": "8.6e+11", "log10_rate_constant_per_s": {"rev-vdW-DF2": [9.3, 9.7, 10.1], "r²SCAN+rVV10": [9.4, 9.9, 10.2], "optB88-vdW": [8.0, 8.7, 9.2], "RPBE": [8.1, 8.8, 9.2], "range": [1.4, 1.2, 1.0], "range_without_RPBE": [1.4, 1.2, 1.0]}}}, "in_rev-vdW-DF2": {"apart": {"SiBr*": "Si to 2 Nb and 2 Si", "H*": "H to 1 Nb and 1 Si", "HBr*": "no bond to the slab", "Si*": "Si to 1 Nb and 3 Si"}, "along_the_path": {"before": {"eV_against_the_top_on_the_structures_mesh": -1.3, "parting_Si1–Br2_Å": 2.25, "forming_Br2–H3_Å": 3.24, "bonded": "Si to 2 Nb and 2 Si; H to 1 Si"}, "top": {"eV_against_the_top_on_the_structures_mesh": 0.0, "parting_Si1–Br2_Å": 3.11, "forming_Br2–H3_Å": 1.5, "bonded": "Si to 3 Nb and 3 Si"}, "after": {"eV_against_the_top_on_the_structures_mesh": -0.17, "parting_Si1–Br2_Å": 3.73, "forming_Br2–H3_Å": 1.46, "bonded": "Si to 3 Nb and 3 Si"}}, "at_the_top": {"bonds_to_the_slab_Å": {"Si1–Si(s)": [2.29, 2.34, 2.56], "Si1–Nb(s)": [2.61, 2.76, 3.21]}, "own_bonds_Å": {"Br2–H3": 1.5}, "bader_charge_e": -0.35, "bader_charges_e": {"Si1": -0.29, "Br2": -0.18, "H3": 0.12}, "work_function_eV": {"clean": 4.98, "with_it": 4.91}, "d_band_centre_of_the_bonded_atoms_when_clean_eV": 0.6, "largest_move_of_a_slab_atom_Å": 0.52, "wavenumbers_cm-1": "17 34 50 206 247 347 371 440 1720", "structure_Å": "Si1 0.00 0.00 0.05; Br2 -1.47 0.20 2.79; H3 -2.61 0.37 1.83; Si(s) 0.41 0.14 -2.47; Nb(s) -2.05 -0.92 -1.55; Nb(s) 1.11 2.58 -1.51; Nb(s) 0.95 -2.09 -1.19; Si(s) -1.41 1.72 -0.67; Si(s) 2.27 0.23 -0.17"}}, "doubts": ["Some of these results are doubtful; see the notes after them."], "notes_on_the_results": {"doubts": ["On a rigid slab the saddle has no imaginary mode, so its lowest one is left out of the rates."]}, "run_times": ["a search for a fragment's poses with the learned potential PET-MAD (89 atoms): 183 s on 16 vCPUs (AMD EPYC).", "a search for a step's saddles with the learned potential PET-MAD (90 atoms): 1,588 s on 16 vCPUs (AMD EPYC).", "rev-vdW-DF2 search for a saddle and its ends in our DFT code, with the learned potential PET-MAD choosing the steps, 4 runs (90 atoms): 138 to 1,409 s each on 16 vCPUs (AMD EPYC, Intel Xeon).", "rev-vdW-DF2 relaxation of a slab in our DFT code (87 atoms): 33 s on 16 vCPUs (AMD EPYC).", "rev-vdW-DF2 single point on a slab in our DFT code, with a search for lower electronic states, 3 runs (87 to 90 atoms): 16 to 549 s each on 16 vCPUs (AMD EPYC, Intel Xeon).", "r²SCAN+rVV10 single point on a slab in our DFT code, with a search for lower electronic states, 2 runs (87 to 90 atoms): 89 to 185 s each on 16 vCPUs (AMD EPYC, Intel Xeon).", "optB88-vdW single point on a slab in our DFT code, with a search for lower electronic states, 2 runs (87 to 90 atoms): 42 to 48 s each on 16 vCPUs (AMD EPYC).", "RPBE single point on a slab in our DFT code, with a search for lower electronic states, 2 runs (87 to 90 atoms): 24 to 46 s each on 16 vCPUs (AMD EPYC).", "searches for saddles and their ends with a learned potential, and not DFT (90 atoms): 26 s on one shared H100.", "rev-vdW-DF2 force constants of an adsorbate by finite differences in our DFT code (90 atoms): 187 s on 16 vCPUs (AMD EPYC)."]}